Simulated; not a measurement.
{"title": "CH₃F breaking its C–F bond, on bare anatase TiO₂(101)", "sort": "an etchant's dissociation", "process": "chemical etching, by neutral molecules or atoms in a vacuum, with no ions, light or solvent", "equation": "the surface + CH₃F(g) → CH₃ (on 1 O) + F (on 1 Ti)", "notation": "A star marks an atom that is bound to the rest of the solid, a dot a dangling bond, and (g) one molecule or atom in the gas.", "surface": "bare anatase TiO₂(101).", "molecules": ["CH₃F, fluoromethane"], "series": [{"series": "A molecule breaks one of its bonds on a bare surface (the surface: bare anatase TiO₂(101))", "what_changes": "the etchant", "here": "CH₃F"}, {"series": "A molecule breaks one of its bonds on a bare surface (the etchant: CH₃F)", "what_changes": "the surface and its site", "here": "bare anatase TiO₂(101)"}], "method": {"slab": "The slab was cut from the bulk crystal, with 4 corrugated layers, of which the lowest is held. Its back is bare and relaxed. For this record DFT relaxed all but the 36 held atoms of the slab's 144 (Ti₄₈O₉₆), in a periodic cell of 11.33 by 10.25 Å at 90° (1.16 nm²) that is 27.5 Å high.", "dft": "Plane-wave PAW DFT, with a cutoff of 570 eV (around which the plane waves fade out), the Γ point alone, Gaussian smearing of 0.01 eV and a dipole correction. Each gas is one molecule in a box, at the same cutoff. Structures were converged on r²SCAN+rVV10's own forces, to 0.03 eV/Å unless a doubt says otherwise, by our optimiser, in which a learned potential only chooses the next point. Each energy is then a single point with a search for lower electronic states, magnetic ones included. The values in HSE06-D3(BJ), rev-vdW-DF2, RPBE and ωB97M-V are such single points on r²SCAN+rVV10's structures, and not those methods' own minima or saddles. RPBE has no dispersion term, so can put a state that dispersion binds, as it does a large adsorbed molecule, far too high.", "search": "Paths were searched with the potential PET-MAD (PET-MAD-S 1.6, learned from r²SCAN without spin), with D3(BJ) added. From 2 choices of reacting atoms it relaxed 97 poses with the bonds half made, tried to climb from 3 of them to saddles, and drove the bonds from 10 other starts, and found 13 paths, repeats included. 4 of the lowest paths were then tried in DFT. The record gives one that runs downhill from the gas if there is one, and otherwise the lowest, preferring those without side reactions. Each saddle has a negative curvature in DFT, and was followed down on both sides. A lower path, or another reaction altogether, may exist. Any barrier between the gas and the path's start wasn't searched for in DFT. Beside those counts, a second search from 23 new starts, with another learned potential, offered DFT two further paths. The lowest product was sought from poses of the whole gas, and then by 436 relaxations in another learned potential, with the fragments set down at random sites or as in like cases' products. DFT relaxed 4 of the forms that those searches gave. The times that are listed leave out those searches' runs on the potentials.", "zero_point_terms": "They are harmonic, from the vibrations of 14 atoms at and around the reacting bonds, with all the others held.", "warnings": "The optimiser's points go through the program's interface for dynamics, which can warn of a trajectory's energy whenever the search jumps to an unrelated structure. A real change of electronic state at a given structure shows against its single point, and is then listed as a doubt."}, "known_errors": ["This sort of step hasn't been checked against measurements. Where 17 saddles from the same search were set against experiments, mostly for small molecules on silicon and metals, r²SCAN+rVV10's energy from the gas was off by 0.38 eV on average (70% of their mean size), and too low in 16.", "In a random 44 steps with a whole barrier, a harder search from another seed moved that by a mean 0.04 eV (3%), and lowered no highest saddle by over 0.05 eV, but in two it found only a barrier 0.3 or 0.5 eV (5 or 48%) higher. Of eight with a partial or stray path, it lowered one by 1.05 eV (75% of those barriers' mean). Of 11 with no barrier, it gave a saddle in one. ", "Energies are electronic ones, extrapolated to no smearing, with no zero-point, thermal or entropy terms and no spin–orbit coupling. They hold for this slab and coverage, and the slab's size wasn't varied for this case.", "The usual search tries only some starts, at nearby pairs of sites, so for a dissociation it can miss a much easier route, such as an attack from another side or by a farther atom."], "reacting_bonds": {"mechanism_searched": "One C–F bond parts. The halves were drawn towards open atoms of the surface, but are free to end anywhere, or to part further.", "site_and_mechanism": "with F drawn to Ti and C to O", "bonds_to_break": ["F149–C145"], "pairs_that_the_search_drew_together": ["Ti133–F149", "O141–C145"]}, "outcome": "One saddle was found on the path. The lowest product found with no other bond of the gas parted is another form of CH₃ (on 1 O) + F (on 1 Ti).", "values": [{"quantity": "barrier", "definition": "The energy of the saddle less that of the path's start.", "eV": {"r²SCAN+rVV10": 1.56, "HSE06-D3(BJ)": 1.77, "rev-vdW-DF2": 1.51, "RPBE": 1.76, "ωB97M-V": 1.74}, "agreement": "The slab's 4 methods with dispersion span 0.26 eV, or 17% of r²SCAN+rVV10's value.", "zero_point_term_to_add_eV": {"r²SCAN+rVV10": -0.03}}, {"quantity": "saddle's energy from the gas", "definition": "The energy of the saddle less that of the reactants apart. It's negative where the saddle lies below the gas's level.", "eV": {"r²SCAN+rVV10": 0.9, "HSE06-D3(BJ)": 1.19, "rev-vdW-DF2": 0.99, "RPBE": 1.76, "ωB97M-V": 1.08}, "agreement": "The slab's 4 methods with dispersion agree on the sign, and span 0.29 eV, or 32% of r²SCAN+rVV10's value. RPBE, without dispersion, has the same sign as r²SCAN+rVV10.", "zero_point_term_to_add_eV": {"r²SCAN+rVV10": 0.01}}, {"quantity": "reverse barrier", "definition": "The energy of the saddle less that of the path's end.", "eV": {"r²SCAN+rVV10": 2.2, "HSE06-D3(BJ)": 2.42, "rev-vdW-DF2": 2.14, "RPBE": 2.34, "ωB97M-V": 2.35}, "agreement": "The slab's 4 methods with dispersion span 0.28 eV, or 13% of r²SCAN+rVV10's value.", "zero_point_term_to_add_eV": {"r²SCAN+rVV10": -0.02}}, {"quantity": "adsorption energy", "definition": "The energy of the path's start less that of the reactants apart. It's negative where the gas binds, before it reacts. Only places near the reacting sites were searched.", "eV": {"r²SCAN+rVV10": -0.66, "HSE06-D3(BJ)": -0.58, "rev-vdW-DF2": -0.51, "RPBE": 0.0, "ωB97M-V": -0.66}, "agreement": "The slab's 4 methods with dispersion agree on the sign, and span 0.15 eV, or 23% of r²SCAN+rVV10's value.", "zero_point_term_to_add_eV": {"r²SCAN+rVV10": 0.05}}, {"quantity": "reaction energy", "definition": "The energy of the path's end less that of the reactants apart. It's negative where the step releases energy. The product is the minimum in which this path ends, and may not be the lowest.", "eV": {"r²SCAN+rVV10": -1.3, "HSE06-D3(BJ)": -1.23, "rev-vdW-DF2": -1.14, "RPBE": -0.58, "ωB97M-V": -1.27}, "agreement": "The slab's 4 methods with dispersion agree on the sign, and span 0.16 eV, or 12% of r²SCAN+rVV10's value. RPBE, without dispersion, has the same sign as r²SCAN+rVV10.", "zero_point_term_to_add_eV": {"r²SCAN+rVV10": 0.03}}, {"quantity": "reaction energy to the lowest product found", "definition": "The energy of the same bond's splitting, to the lowest product of a separate search over sites and conformers, which a learned potential proposed and DFT relaxed. No path to that product was calculated. This case's series take this value. In it C145 is bonded to H147, H148, H146 and O139; F149 is bonded to Ti133.", "eV": {"r²SCAN+rVV10": -1.44, "HSE06-D3(BJ)": -1.38, "rev-vdW-DF2": -1.25, "RPBE": -0.61, "ωB97M-V": -1.4}, "agreement": "The slab's 4 methods with dispersion agree on the sign, and span 0.19 eV, or 13% of r²SCAN+rVV10's value. RPBE, without dispersion, has the same sign as r²SCAN+rVV10."}], "rate_constants": {"about": "log₁₀ of rates in s⁻¹ over one saddle at one site, by harmonic transition-state theory. Each takes its method's energies, and r²SCAN+rVV10's quantum vibrations of the atoms that the zero-point terms cover, with those under 50 cm⁻¹ raised to that. The spread is that of the methods with dispersion. It isn't the whole error, since tunnelling, other paths, anharmonic motion and the other atoms' entropy are left out. None is given where a barrier is too low for the theory, or from a molecule that the method binds by under 3kT. They haven't been checked against measurements, and aren't rates of growth or etching.", "tables": [{"of": "From the gas over the saddle. It's for a free site and an ideal gas at 1 Torr, and holds while adsorbed molecules mostly desorb again. None is given where they would mostly fill the site.", "rates": [{"celsius": 25, "log10_per_second": {"r²SCAN+rVV10": -14.4, "HSE06-D3(BJ)": -19.3, "rev-vdW-DF2": -16.0, "RPBE": -29.0, "ωB97M-V": -17.5}, "spread_in_decades": 4.9}, {"celsius": 250, "log10_per_second": {"r²SCAN+rVV10": -7.6, "HSE06-D3(BJ)": -10.4, "rev-vdW-DF2": -8.5, "RPBE": -15.9, "ωB97M-V": -9.3}, "spread_in_decades": 2.8}, {"celsius": 600, "log10_per_second": {"r²SCAN+rVV10": -3.7, "HSE06-D3(BJ)": -5.4, "rev-vdW-DF2": -4.2, "RPBE": -8.7, "ωB97M-V": -4.8}, "spread_in_decades": 1.7}]}, {"of": "From the path's start over the saddle. The molecule can desorb instead, so this doesn't rank gases by how readily they react.", "rates": [{"celsius": 25, "log10_per_second": {"r²SCAN+rVV10": -14.1, "HSE06-D3(BJ)": -17.7, "rev-vdW-DF2": -13.2, "RPBE": null, "ωB97M-V": -17.1}, "spread_in_decades": 4.5}, {"celsius": 250, "log10_per_second": {"r²SCAN+rVV10": -3.0, "HSE06-D3(BJ)": -5.0, "rev-vdW-DF2": -2.5, "RPBE": null, "ωB97M-V": -4.7}, "spread_in_decades": 2.5}, {"celsius": 600, "log10_per_second": {"r²SCAN+rVV10": 3.0, "HSE06-D3(BJ)": 1.7, "rev-vdW-DF2": 3.3, "RPBE": null, "ωB97M-V": 1.9}, "spread_in_decades": 1.6}]}, {"of": "Backwards from the path's end over the saddle.", "rates": [{"celsius": 25, "log10_per_second": {"r²SCAN+rVV10": -25.3, "HSE06-D3(BJ)": -28.9, "rev-vdW-DF2": -24.2, "RPBE": -27.6, "ωB97M-V": -27.8}, "spread_in_decades": 4.7}, {"celsius": 250, "log10_per_second": {"r²SCAN+rVV10": -9.4, "HSE06-D3(BJ)": -11.5, "rev-vdW-DF2": -8.8, "RPBE": -10.8, "ωB97M-V": -10.8}, "spread_in_decades": 2.7}, {"celsius": 600, "log10_per_second": {"r²SCAN+rVV10": -0.9, "HSE06-D3(BJ)": -2.2, "rev-vdW-DF2": -0.5, "RPBE": -1.7, "ωB97M-V": -1.8}, "spread_in_decades": 1.7}]}]}, "states": {"about": "All of these are r²SCAN+rVV10's, unless a key names another method. An atom's number is its place in the cell, and a bonded neighbour is any atom within about 1.3 times the sum of the covalent radii, which at a saddle can be a mere contact. Energies count from the surface before the step, with any arriving gas far away. An imaginary wavenumber is from DFT's curvature along a direction that the optimiser's model gave, so its size is a lower limit. Stiff vibrations are the harmonic ones above 1300 cm⁻¹, of the atoms around the reacting bonds alone. A slab's gap and edges are those of the whole thin slab at its k-points, surface states and underside included, so they aren't the material's own. Where a molecule has no bound empty level, its LUMO is a state of its box. The dipole is the whole cell's, and is positive where its positive end is on top.", "in_order": [{"state": "the surface before the step", "is": "a minimum", "bonded_neighbours_Å": {"Ti133": "O109 1.77, O139 1.82, O127 1.97, O128 1.97, O123 2.03", "O141": "Ti135 1.82, Ti117 1.84"}, "bader_charges_e": {"Ti133": 2.29, "O141": -1.04}, "gap_eV": {"r²SCAN+rVV10": 2.89, "HSE06-D3(BJ)": 4.03}, "band_edges_from_the_vacuum_eV": {"r²SCAN+rVV10": {"highest_filled": -7.85, "lowest_empty": -4.96}, "HSE06-D3(BJ)": {"highest_filled": -8.58, "lowest_empty": -4.55}}, "dipole_e_Å": 0.0}, {"state": "the arriving gas", "is": "a molecule of CH₃F", "lengths_Å": {"F149–C145": 1.39}, "stiff_vibrations_per_cm": [1481, 1491, 1491, 3025, 3110, 3112], "bonded_neighbours_Å": {"C145": "H147 1.09, H148 1.09, H146 1.09, F149 1.39", "F149": "C145 1.39"}, "bader_charges_e": {"C145": 0.62, "F149": -0.67}, "homo_lumo_gap_eV": {"r²SCAN+rVV10": 8.36, "HSE06-D3(BJ)": 9.09}}, {"state": "the path's start", "is": "a minimum", "energy_eV": -0.66, "lengths_Å": {"F149–C145": 1.43, "Ti133–F149": 2.25, "O141–C145": 3.1}, "stiff_vibrations_per_cm": [1469, 1478, 1484, 3063, 3171, 3180], "bonded_neighbours_Å": {"Ti133": "O109 1.81, O139 1.83, O127 1.98, O128 1.98, O123 2.05, F149 2.25", "O141": "Ti135 1.83, Ti117 1.85", "C145": "H147 1.09, H148 1.09, H146 1.09, F149 1.43", "F149": "C145 1.43, Ti133 2.25"}, "bader_charges_e": {"Ti133": 2.33, "O141": -1.07, "C145": 0.51, "F149": -0.68, "sum over the atoms from the gas": 0.02}, "gap_eV": {"r²SCAN+rVV10": 2.88, "HSE06-D3(BJ)": 4.02}, "dipole_e_Å": 0.35}, {"state": "the saddle", "is": "a saddle", "energy_eV": 0.9, "lengths_Å": {"F149–C145": 1.94, "Ti133–F149": 1.97, "O141–C145": 2.06}, "imaginary_wavenumber_per_cm": 613, "stiff_vibrations_per_cm": [1401, 1451, 3124, 3305, 3425], "bonded_neighbours_Å": {"Ti133": "O139 1.80, O109 1.94, O127 1.97, O128 2.00, O123 2.13, F149 1.97", "O141": "Ti135 1.83, Ti117 2.00", "C145": "H147 1.07, H148 1.07, H146 1.09", "F149": "Ti133 1.97"}, "bader_charges_e": {"Ti133": 2.37, "O141": -1.07, "C145": 0.2, "F149": -0.65, "sum over the atoms from the gas": -0.05}, "gap_eV": {"r²SCAN+rVV10": 2.88, "HSE06-D3(BJ)": 4.01}, "dipole_e_Å": 0.18}, {"state": "the path's end", "is": "a minimum", "energy_eV": -1.3, "lengths_Å": {"F149–C145": 3.11, "Ti133–F149": 1.79, "O141–C145": 1.43}, "stiff_vibrations_per_cm": [1465, 1477, 1481, 3028, 3098, 3117], "bonded_neighbours_Å": {"Ti133": "F149 1.79, O139 1.82, O127 1.97, O128 2.02, O109 2.10, O123 2.12", "O141": "C145 1.43, Ti135 1.94, Ti117 2.07", "C145": "H148 1.09, H147 1.09, H146 1.09, O141 1.43", "F149": "Ti133 1.79"}, "bader_charges_e": {"Ti133": 2.38, "O141": -1.19, "C145": 0.53, "F149": -0.64, "sum over the atoms from the gas": 0.0}, "gap_eV": {"r²SCAN+rVV10": 2.89, "HSE06-D3(BJ)": 4.03}, "dipole_e_Å": 0.1}]}, "structures": {"about": "Positions in Å of the reacting groups and the atoms that hold them, with the vacuum along +z. The minima and saddles are r²SCAN+rVV10's. The slab is periodic in its plane, so two bonded atoms may be printed a cell apart.", "the path's start": "O109 1.90 1.96 16.49; Ti117 3.77 -1.31 17.37; O123 1.89 -0.92 17.41; O127 -0.02 0.53 18.11; O128 3.79 0.52 18.15; Ti133 1.89 1.03 18.04; Ti135 3.77 -4.10 17.92; O139 1.88 2.67 18.84; O141 3.79 -2.49 18.79; C145 2.14 -0.88 20.85; H146 1.78 -0.76 21.87; H147 3.21 -1.00 20.80; H148 1.62 -1.68 20.32; F149 1.82 0.34 20.18", "the saddle": "O109 1.88 2.00 16.54; Ti117 3.77 -1.26 17.27; O123 1.90 -0.90 17.38; O127 -0.03 0.56 18.09; O128 3.80 0.54 18.13; Ti133 1.86 1.06 18.24; Ti135 3.78 -4.09 17.91; O139 1.88 2.74 18.89; O141 3.80 -2.51 18.83; C145 2.74 -1.31 20.12; H146 2.72 -1.72 21.13; H147 3.54 -0.66 19.88; H148 1.95 -1.62 19.46; F149 1.78 0.37 20.09", "the path's end": "O109 1.88 2.01 16.53; Ti117 3.74 -1.17 17.22; O123 1.89 -0.89 17.36; O127 -0.04 0.55 18.13; O128 3.81 0.55 18.09; Ti133 1.86 0.98 18.35; Ti135 3.75 -4.15 17.85; O139 1.89 2.72 18.89; O141 3.80 -2.47 18.82; C145 3.97 -2.11 20.19; H146 4.56 -2.88 20.70; H147 4.51 -1.16 20.26; H148 2.99 -2.00 20.66; F149 1.93 0.23 19.97"}, "run_times": ["search for the step's paths with the learned potential PET-MAD and D3(BJ) (149 atoms): 1,106 s on 16 vCPUs (AMD EPYC).", "starts for a second search with the learned potential PET-MAD and D3(BJ) (149 atoms): 335 s on 8 vCPUs (Intel Xeon).", "searches for saddles and their ends with a learned potential, and not DFT (149 atoms): 11 s on one shared H100.", "single points on a second search's paths with the learned potential PET-MAD and D3(BJ) (149 atoms): 113 s on 4 vCPUs (Intel Xeon).", "r²SCAN+rVV10 relaxation, with the learned potential PET-MAD choosing the steps, 7 runs (144 to 149 atoms): 71 to 101 s each on 16 vCPUs (AMD EPYC, AMD EPYC 9755, Intel Xeon 6975P-C).", "r²SCAN+rVV10 single point, with a search for lower electronic states, 10 runs (144 to 149 atoms): 115 to 225 s each on 16 vCPUs (AMD EPYC, AMD EPYC 9755, Intel Xeon, Intel Xeon 6975P-C).", "r²SCAN+rVV10 relaxation of a molecule in the DFT code, with the learned potential PET-MAD choosing the steps (5 atoms): 12 s on 8 vCPUs (AMD EPYC).", "r²SCAN+rVV10 single point of a molecule in the DFT code, with a search for lower electronic states (5 atoms): 22 s on 8 vCPUs (AMD EPYC).", "r²SCAN+rVV10 search for saddles and their ends in the DFT code, with the learned potential PET-MAD choosing the steps (149 atoms): 3,695 s on 16 vCPUs (Intel Xeon 6975P-C).", "rev-vdW-DF2 single point, with a search for lower electronic states, 2 runs (144 to 149 atoms): 83 to 101 s each on 16 vCPUs (AMD EPYC, AMD EPYC 9755).", "RPBE single point, with a search for lower electronic states, 2 runs (144 to 149 atoms): 85 to 94 s each on 16 vCPUs (AMD EPYC, AMD EPYC 9755).", "HSE06-D3(BJ) single point, with a search for lower electronic states (149 atoms): 33 s on one H100.", "ωB97M-V single point, with a search for lower electronic states (149 atoms): 42 s on one H100.", "rev-vdW-DF2 single point of a molecule in the DFT code, with a search for lower electronic states (5 atoms): 15 s on 8 vCPUs (AMD EPYC).", "RPBE single point of a molecule in the DFT code, with a search for lower electronic states (5 atoms): 9 s on 8 vCPUs (AMD EPYC).", "HSE06-D3(BJ) single point of a molecule in the DFT code, with a search for lower electronic states (5 atoms): 16 s on 8 vCPUs (AMD EPYC).", "ωB97M-V single point of a molecule in the DFT code, with a search for lower electronic states (5 atoms): 39 s on 8 vCPUs (AMD EPYC).", "HSE06-D3(BJ) single point, with a search for lower electronic states (144 atoms): 25 s on one H200.", "ωB97M-V single point, with a search for lower electronic states (144 atoms): 35 s on one H200.", "rev-vdW-DF2 single points on 3 structures in the DFT code, with a search for lower electronic states (149 atoms): 237 s on 16 vCPUs (AMD EPYC).", "RPBE single points on 3 structures in the DFT code, with a search for lower electronic states (149 atoms): 247 s on 16 vCPUs (Intel Xeon).", "HSE06-D3(BJ) single points on 3 structures in the DFT code, with a search for lower electronic states (149 atoms): 1,706 s on 16 vCPUs (AMD EPYC).", "ωB97M-V single points on 3 structures in the DFT code, with a search for lower electronic states (149 atoms): 5,370 s on 16 vCPUs (AMD EPYC).", "r²SCAN+rVV10 force constants by finite differences in the DFT code, 4 runs (144 to 149 atoms): 528 to 1,157 s each on 16 vCPUs (AMD EPYC, Intel Xeon).", "r²SCAN+rVV10 force constants by finite differences in the DFT code (5 atoms): 70 s on 8 vCPUs (AMD EPYC)."]}